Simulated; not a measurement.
{"formula": "BaHgBr4", "space_group": "I4_1/a", "property": "refractive index and optical absorption", "method": {"name": "r²SCAN+rVV10 by independent particles, moved to HSE06's gap, without excitons, local fields, phonons or spin–orbit coupling", "program": "dft", "known_error": "In our tests on 54 crystals with direct gaps over 1.2 eV, it missed the refractive index measured below the gap by 3% on average, while Abbe numbers were about a quarter too high, and absorption near the edge was often only half the measured."}, "notes": ["The onsets share the error of HSE06's gap. In our tests on 150 semiconductors to which it gave 1 to 4 eV, HSE06 missed the measured gap by 0.3 eV on average, and was up to about 1 eV too narrow in ionic ones.", "The remaining notes are on the crystal's structure and ground state.", "The gap of a halide in r²SCAN+rVV10 is typically 25 to 35% too narrow, by our tests.", "With spin–orbit coupling a gap in r²SCAN+rVV10 is usually too narrow, so it needn't be nearer the real one than the gap without."], "caution": "Some of these results are doubtful; see the notes after them.", "structure": {"origin_choice": 2, "cell": {"a": 7.253, "c": 15.722}, "sites": [["Ba", "4a", 0, 0.25, 0.125], ["Hg", "4b", 0, 0.25, 0.625], ["Br", "16f", 0.1732, 0.0079, 0.2862]], "relaxed_in": "r²SCAN+rVV10", "starting_structure": "a calculated one from the Alexandria database"}, "values": {"refractive_index_at_long_wavelengths": 1.95, "electronic_permittivity": 3.81, "refractive_index_at_589_nm": 2.03, "refractive_index_at_589_nm_by_polarisation": {"across c": 2.05, "along c": 2.0}, "birefringence_at_long_wavelengths": 0.04, "birefringence_at_589_nm": 0.049, "abbe_number": 16, "onset_of_direct_absorption_at_1_per_μm_eV": 3.51, "onset_above_band_gap_eV": 0.02, "onset_of_direct_absorption_at_10_per_μm_eV": 3.87, "direct_absorption_at_589_nm_per_μm": 0, "efficiency_of_an_ideal_solar_cell_0.5_μm_thick_by_direct_absorption_percent": 1.2}, "ground_state": {"method": "r²SCAN+rVV10", "program": "dft", "energy_above_hull_meV_per_atom": 34, "magnetic_order": "none"}, "notes_on_the_results": {"notes": ["Every transition is moved up by 0.73 eV, which makes the least direct gap 3.49 eV, as in HSE06. That is also its band gap.", "The transition across r²SCAN+rVV10's least direct gap, at Γ, is allowed: its Kane energy 2|p|²/m is 2.73 eV, as a mean over polarisations (4.1 across c and 0.00 along c). That is summed over the 2 transitions within about 0.03 eV of the lowest. Another strong transition lies only 0.05 eV higher, and isn't counted.", "The polarisations' onsets lie close together: their spread, from where one reaches 1 per μm to where all do, is 0.05 eV.", "Up to 10 eV, the mean ε₂, smoothed by 0.1 eV, has peaks of 4.5 at 4.4 eV and 5.7 at 8.0 eV.", "Spin–orbit coupling, which is left out, narrows the least direct gap by 0.16 eV, and may move the onsets by as much."]}, "run_times": {"this_property": ["HSE06 single point with band energies (12 atoms, 32 k-points, bands at 3 k-points): 27 s on 16 vCPUs (Intel Xeon).", "r²SCAN+rVV10 single point with independent-particle optics (12 atoms, 4×4×4 k-mesh, 139 bands, k·p interpolation between the k-points): 1.7 min on 4 vCPUs (Intel Xeon).", "r²SCAN+rVV10 single point with independent-particle optics (12 atoms, 4×4×4 k-mesh, 1 k-point for the optics, 39 empty bands): 46 s on 4 vCPUs (Intel Xeon).", "Together these used 17 vCPU-minutes."]}}